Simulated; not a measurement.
{"formula": "Ca2CuFeO3S", "space_group": "P4/nmm", "property": "surface energy and band edges", "of": {"face": "(1 0 0)", "termination": "Ca2CuFeO3S, with Ca2CuFeO3S at 1.90 Å beneath it as cut"}, "method": {"name": "r²SCAN on a slab, with HSE06 for the band edges that are marked so", "program": "dft", "known_error": "Magnets with a gap are untested, and on ten faces of other crystals ionisation energies were on average 0.8 eV too low in r²SCAN and 0.4 eV off in HSE06, and up to 1.7 and 1.1 too low."}, "notes": ["The slab was started in the crystal's magnetic order, and no other was tried at the face.", "The band edges are the crystal's own, and leave out the face's states in the gap.", "The moments are sizes, for each element's outermost atoms, however deep those lie. Each is within a sphere whose radius is about 0.4 of its atom's shortest bond, so a change in that bond at the face changes the value by that alone.", "The cut breaks 14.1 Ca–O (2.40 to 2.71 Å), 7.0 Ca–S (3.02 Å), 3.5 Cu–S (2.39 Å) and 3.5 Fe–O (1.93 Å) bonds per nm², besides 3.5 Cu–Cu (2.69 Å) contacts, for the two new faces together.", "The slab's atoms weren't shaken in DFT, so any distortion that orders the orbitals at the face may have been missed. In our tests with a U on six faces whose ions have a choice of orbitals, shaking lowered two surface energies, by 12 and 23%.", "The slab is bare and stoichiometric. A learned potential (PET-OMat) chose its cut and starting positions, from which r²SCAN relaxed it, with its middle held. A reconstruction may have been missed.", "The remaining notes are on the crystal's structure and ground state.", "r²SCAN can choose the wrong magnetic order, or give one to a crystal that really has none."], "caution": "The crystal's structure or ground state is in some doubt; see the notes after the results.", "values": {"surface_energy_J_per_m2": 0.95, "ionisation_energy_eV": 3.81, "electron_affinity_eV": 2.74, "ionisation_energy_hse06_eV": 4.34, "electron_affinity_hse06_eV": 1.79, "gap_at_face_eV": 0.5, "filled_surface_states_above_valence_top_eV": 0.4, "empty_surface_states_below_conduction_bottom_eV": 0.18, "tensile_surface_stress_averaged_over_directions_N_per_m": 0.9, "outer_atoms_move_out_from_slab_middle_A": {"Ca": {"least": -0.39, "greatest": -0.16}, "Cu": -0.34, "Fe": -0.03, "O": {"least": -0.49, "greatest": 0.13}, "S": 0.14}, "moment_within_spheres_of_topmost_atoms_μB": {"Fe": 3.56}, "their_moment_within_spheres_in_the_crystal_μB": {"Fe": 3.59}}, "structure": {"origin_choice": 2, "cell": {"a": 3.8, "c": 14.951}, "sites": [["Ca", "2c", 0.25, 0.25, 0.1894], ["Ca", "2c", 0.25, 0.25, 0.4137], ["Cu", "2a", 0.75, 0.25, 0], ["Fe", "2c", 0.25, 0.25, 0.6893], ["O", "2c", 0.25, 0.25, 0.5629], ["O", "4f", 0.75, 0.25, 0.2877], ["S", "2c", 0.25, 0.25, 0.9027]], "relaxed_in": "r²SCAN", "starting_structure": "a calculated one from the Materials Project", "slab": {"atoms": 160, "thickness_A": 19.0, "surface_cell": {"a": 7.6, "b": 14.95, "gamma": 90.0}}}, "ground_state": {"method": "r²SCAN", "program": "dft", "energy_above_hull_meV_per_atom": 15, "magnetic_order": "antiferromagnetic"}, "notes_on_the_results": {"notes": ["The remaining notes are on the crystal's structure and ground state.", "Without a U, the gap in r²SCAN of a compound with moments on an open d shell can be several times too narrow."]}, "run_times": {"this_property": ["The learned potential PET-OMat, first guess at the structure, which DFT may not use (32 atoms): 19 s on 4 vCPUs (AMD EPYC).", "The learned potential PET-OMat, screening and relaxations of candidate slabs, 4 runs: from 98 s (at most 96 atoms, 1 face) to 5.6 min (at most 200 atoms, 8 faces) on 16 vCPUs, summing to 14 min.", "r²SCAN relaxation in a fixed cell (128 atoms, 3 k-points, spin-polarised, cell with vacuum, 6 steps): 2.2 min on 16 vCPUs (AMD EPYC).", "r²SCAN single point (128 atoms, 8 k-points, spin-polarised, cell with vacuum): 6.3 min on 16 vCPUs (AMD EPYC).", "r²SCAN single point, 2 runs (32 atoms, spin-polarised): 40 s (32 k-points) and 1.9 min (80 k-points) on 4 vCPUs (AMD EPYC 9R45).", "r²SCAN relaxation in a fixed cell, 5 runs (spin-polarised, cell with vacuum): from 26 s (32 atoms, 9 k-points, 5 steps) to 14 min (192 atoms, 6 k-points, 7 steps) on 16 vCPUs (AMD EPYC), summing to 24 min.", "r²SCAN single point, 8 runs (spin-polarised): from 30 s (32 atoms, 16 k-points, cell with vacuum) to 9.6 min (192 atoms, 8 k-points, cell with vacuum) on 16 vCPUs (AMD EPYC), summing to 22 min.", "r²SCAN single point (32 atoms, 9 k-points, spin-polarised, cell with vacuum): 40 s on 4 vCPUs (AMD EPYC).", "r²SCAN single point with band energies, 3 runs (spin-polarised, cell with vacuum): from 4.0 min (64 atoms, 16 k-points, bands at 28 k-points) to 19 min (192 atoms, 8 k-points, bands at 17 k-points) on 16 vCPUs (AMD EPYC), summing to 35 min.", "r²SCAN single point with band energies (32 atoms, 16 k-points, bands at 1 k-point, spin-polarised): 44 s on 4 vCPUs (AMD EPYC).", "HSE06 single point with band energies (32 atoms, 16 k-points, bands at 1 k-point, spin-polarised): 63 s on 16 vCPUs (AMD EPYC).", "HSE06 single point, 3 runs (spin-polarised, cell with vacuum): from 2.3 min (32 atoms, 9 k-points) to 22 min (96 atoms, 6 k-points) on 16 vCPUs (AMD EPYC), summing to 43 min.", "Together these used 40 vCPU-hours.", "These runs were for 3 cuts of its faces together."]}}